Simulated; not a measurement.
{"formula": "NiCoO3", "space_group": "P-1", "property": "magnetocrystalline anisotropy and orbital moments", "method": {"name": "r²SCAN with spin–orbit coupling, by second variation with a local stand-in for r²SCAN's exchange–correlation kernel in the spins' response", "program": "dft", "known_error": "On insulators with first-row d³ or high-spin d⁵ ions in our tests, it missed the measured anisotropy by up to 0.35 meV per magnetic atom."}, "notes": ["The finest k-mesh has 1,728 points, with 107 empty bands and a smearing of 0.1 eV.", "In the calculated order, spins are opposed in all of the Co–Ni pairs at 2.66 Å and in none of the Co–Co pairs at 2.78 Å. The real crystal's pattern can be another.", "An element's sites are numbered as they come in the structure.", "The remaining notes are on the crystal's structure and ground state.", "In our tests on oxides, the gap in r²SCAN with a U missed measured ones by 0.5 eV on average, and was about as often too wide as too narrow.", "r²SCAN+U can choose the wrong magnetic order, or give one to a crystal that really has none."], "caution": "Some of these results are doubtful; see the notes after them.", "structure": {"cell": {"a": 4.829, "b": 4.831, "c": 5.248, "alpha": 116.44, "beta": 90.66, "gamma": 119.27}, "sites": [["Ni", "2i", 0.146, 0.289, 0.4348], ["Co", "2i", 0.3372, 0.6858, 0.0261], ["O", "2i", 0.0612, 0.787, 0.2265], ["O", "2i", 0.276, 0.8208, 0.7633], ["O", "2i", 0.45, 0.5082, 0.2339]], "relaxed_in": "r²SCAN+U (U = 2.4 eV on Ni and 2.3 eV on Co)", "starting_structure": "a calculated one from the Materials Project"}, "values": {"anisotropy_constant_MJ_per_m3": null}, "ground_state": {"method": "r²SCAN+U", "program": "dft", "energy_above_hull_meV_per_atom": 67, "magnetic_order": "antiferromagnetic"}, "notes_on_the_results": {"notes": ["None of the figures below is given as a value, since r²SCAN loses the gap that the crystal has in its ground state.", "Spin–orbit coupling is added to the collinear state by second variation. In r²SCAN the spin moments within atomic spheres are Ni ±1.41, Co ±0.51, O1 ±0.07, O3 ±0.05 μB. This calculation leaves out the U, so its moments and gap differ from the ground state's. The magnetic atoms are taken to be those of Ni and Co.", "The easiest direction comes out as [0.82 1 0.06]. Spins along [0.02 0.73 1] cost 0.073 meV per magnetic atom more, and along [1 −0.23 0.49], the hardest, 0.117. The barrier between the first two is K = 0.51 MJ/m³, to within about 0.01 from the k-points and their smearing.", "Orbital moments within atomic spheres, in second variation, with the spins along [0.82 1 0.06] and then along [0.02 0.73 1], and positive where parallel to the atom's spin: Ni 0.072 and 0.067; Co 0.015 and 0.032; O1 0.002 and 0.003; O2 0.003 and 0.001 μB.", "The remaining notes are on the crystal's structure and ground state.", "The crystal's relaxation began in space group P1 with 10 atoms in the primitive cell, and ended within 0.03 Å of the higher symmetry of space group P-1.", "Against the structure on which the magnetic orders were first compared, the lowest one's relaxation strains the crystal by up to 1.7% and shifts atoms by up to 0.04 Å."]}, "run_times": {"this_property": ["r²SCAN single point with force-theorem magnetic anisotropy, 3 runs (20 atoms, spin-polarised): from 44 s (60 k-points) to 9.0 min (216 k-points, 1,728-point k-mesh for the non-self-consistent bands) on 16 vCPUs (AMD EPYC), summing to 12 min.", "pymatgen, Ewald sums of magnetic dipoles: 1 s on 4 vCPUs (AMD EPYC).", "Together these used 3.1 vCPU-hours."]}}